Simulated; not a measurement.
{"formula": "TlErP2Se6", "space_group": "P2_1", "property": "effective masses", "method": {"name": "r²SCAN+rVV10 without spin–orbit coupling or phonons, as the bare bands' conductivity masses, averaged over each edge's carriers at 300 K", "program": "Our DFT code and BoltzTraP2 26.3.1", "known_error": "We have no test with 4f electrons in the core, and in our tests against HSE06 with spin–orbit coupling, r²SCAN's mean masses were 8% off for the electrons of 12 semiconductors and 13% off for the holes of nine, which were mostly too light."}, "notes": ["A carrier's mass is the harmonic mean over directions.", "The distance to the next band is the least at one k-point, among the states within 0.1 eV of the edge.", "Spin–orbit coupling on its heavy atoms can change the masses markedly.", "Real 4f levels, which are left out, can lie within the gap, and then take the place of a band edge.", "Coordinates of k are in the reciprocal axes of the conventional cell.", "The remaining notes are on the crystal's structure and ground state.", "Er is calculated as trivalent, with its 4f electrons held in the core, so their moment and levels are left out. Its PAW file is pslibrary's, regenerated with an added f projector that was set by agreement with VASP.", "The gap in r²SCAN+rVV10 is typically 20 to 30% too narrow, by our tests.", "The ground state's values with spin–orbit coupling are our DFT code's without it, plus the changes that VASP finds in r²SCAN, since our DFT code can't add it with our PAW files that hold 4f electrons in the core."], "structure": {"cell": {"a": 6.729, "b": 7.481, "c": 10.188, "beta": 90.87}, "sites": [["Tl", "2a", 0.1787, 0, 0.491], ["Er", "2a", 0.2853, 0.776, 0.9981], ["P", "2a", 0.186, 0.2858, 0.8233], ["P", "2a", 0.3142, 0.5068, 0.7028], ["Se", "2a", 0.094, 0.6905, 0.2587], ["Se", "2a", 0.1011, 0.7204, 0.7315], ["Se", "2a", 0.1248, 0.4136, 0.0157], ["Se", "2a", 0.354, 0.4113, 0.5077], ["Se", "2a", 0.4261, 0.084, 0.8309], ["Se", "2a", 0.4262, 0.0868, 0.171]], "relaxed_in": "r²SCAN+rVV10", "starting_structure": "a calculated one from the Materials Project"}, "values": {"electron_mass_mₑ": 1.5, "electron_masses_by_direction_mₑ": {"at 17° from a": 1.0, "along b": 1.6, "at 17° from the normal to the ab plane": 2.5}, "electron_density_of_states_mass_mₑ": 1.6, "effective_density_of_conduction_states_at_300_K_per_cm3": 5e+19, "conduction_bottom_at": "Γ", "distance_to_the_next_conduction_band_eV": 0.32, "hole_mass_mₑ": 1.0, "hole_masses_by_direction_mₑ": {"along a": 0.58, "along b": 1.4, "along c": 1.9}, "hole_density_of_states_mass_mₑ": 1.1, "effective_density_of_valence_states_at_300_K_per_cm3": 2.9e+19, "valence_top_at": "zone-boundary point k = (0.5, 0, −0.5)", "distance_to_the_next_valence_band_eV": 0.11}, "ground_state": {"method": "r²SCAN+rVV10", "program": "our DFT code", "energy_above_hull_meV_per_atom": 0, "magnetic_order_without_4f_moments": "none"}, "run_times": {"this_property": ["Our DFT code, r²SCAN+rVV10 single point with band energies, 5 runs (20 atoms, 24 k-points): from 25 s (bands at 33 k-points) to 1.7 min (bands at 320 k-points) on 16 vCPUs (AMD EPYC), summing to 6.1 min.", "BoltzTraP2, band interpolation and Boltzmann transport (20 atoms, 4 bands, 492 irreducible k-points): 5 s on 4 vCPUs (AMD EPYC).", "Together these used 98 vCPU-minutes."]}}